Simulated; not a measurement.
{"material": "amorphous Al₇₄Ge₁₄Si₁₂ oxide", "family": "silicate glasses and oxynitrides", "design": {"base": "Al", "second": "Ge", "second_percent": 14, "third": "Si", "third_percent": 12, "fourth": null, "fourth_percent": 0, "nitrogen": 0}, "nominal_atomic_percent": {"Al": 28.14, "Ge": 5.32, "O": 61.98, "Si": 4.56}, "method": "One cell of this glass, which learned potentials quenched from the melt and DFT then relaxed. One cell's values scatter about the glass's. Springs kept the hot anions from pairing. So fast a quench leaves more disorder than a real glass has, and the composition may really crystallise or unmix. VASP then calculated the cells in r²SCAN+rVV10 at one k-point, without spin. A cell counts as relaxed if no force is over 0.15 eV/Å. A learned potential proposes how the ions follow a strain or a field, and directions in which it slides are pinned. That can leave one cell's modulus a fifth too high. The moduli are Voigt's averages, an upper bound. Neighbours are counted within 1.32 times the cation's usual distance to its three nearest anions, and their means are over the cations. The mean bond length averages each kind of bond's median. The formation energy is from the elements' crystals and molecules, whose runs had their own cutoff and k-meshes, with no correction. The electrons' responses are plain r²SCAN's. The spectrum is of independent electrons on a finer mesh, with the empty bands raised by HSE06's shift. Tauc's line is fitted where α is 30,000 to 200,000 per cm, and no gap is given where it ends well below the cells' lowest transitions. The index is at 633 nm, from ε∞ in a finite field, with that spectrum's dispersion.", "check_against_measurements": {"summary": "Against measurements on dense films and bulk glasses of oxides and oxynitrides, this method's mean error, and its root-mean-square error in a change, were: density 1% low and 5% (45 cases); Young's modulus 18% low and 21% (29 cases); index 1% high and 3% (34 cases); dielectric constant κ 3% low and 37% (76 cases); Tauc gap 13% low and 23% (31 cases, and 1 with no value). Over amorphous materials of all sorts, they were 1% high and 2% for 50 bond lengths, and 1% high and 13% for 53 coordination numbers. No formation energy or thermal conductivity was compared.", "properties": {"density": {"bar": "met", "least_change_taken_as_resolved": "12%"}, "Young's modulus": {"bar": "missed, with an error in a change of 21% (23% among films), against a bar of 11% and 64% for predicting no change", "least_change_taken_as_resolved": "26%"}, "refractive index": {"bar": "missed, with an error in a change of 4.1% among films, against a bar of 3.5% and 19% for predicting no change", "least_change_taken_as_resolved": "7%"}, "dielectric constant κ": {"bar": "missed, with an error in a change of 37% (45% among films), against a bar of 15% and 90% for predicting no change", "least_change_taken_as_resolved": "57%"}, "Tauc gap": {"bar": "missed, with an error in a change of 23%, against a bar of 9% and 39% for predicting no change", "least_change_taken_as_resolved": "26%"}, "mean bond length": {"bar": "missed, with an error in a change of 2.7% among films, against a bar of 2% and 22% for predicting no change", "least_change_taken_as_resolved": "4%"}, "mean coordination number": {"bar": "missed, with an error in a change of 13% (15% among films), against a bar of 10% and 69% for predicting no change", "least_change_taken_as_resolved": "17%"}}}, "atoms_in_the_cell": {"Al": 28, "Ge": 5, "O": 62, "Si": 5}, "density_g_per_cm3": 3.31, "youngs_modulus_gpa": 130.944, "mean_coordination": 4.526, "mean_bond_length_angstrom": 1.799, "formation_energy_ev_per_atom": -2.943, "static_dielectric_constant": 7.461, "refractive_index": 1.67, "tauc_gap_ev": 5.063, "bulk_modulus_gpa": 88.54, "shear_modulus_gpa": 52.231, "electronic_dielectric_constant": 2.746, "hse06_gap_between_levels_at_gamma_ev": 5.306, "failures": [], "structure_from_the_learned_potential": {"cubic_cell_side_angstrom": 10.438, "positions_angstrom": {"Al": [[9.075, 8.161, 2.788], [3.055, 4.766, 4.042], [5.855, 8.316, 2.31], [8.178, 4.352, 9.904], [1.829, 4.49, 6.829], [2.029, 10.116, 6.506], [6.468, 7.711, 8.419], [2.417, 0.905, 0.502], [10.373, 2.101, 5.767], [7.582, 0.474, 2.06], [7.946, 1.557, 9.848], [4.129, 3.24, 0.6], [0.266, 5.304, 1.026], [0.256, 0.054, 1.989], [5.021, 0.031, 6.896], [8.086, 7.058, 5.643], [9.269, 3.126, 2.037], [4.475, 5.075, 8.892], [4.073, 8.126, 4.829], [0.043, 5.032, 4.246], [7.979, 4.041, 5.0], [8.302, 9.828, 5.661], [9.595, 4.842, 7.228], [6.625, 3.097, 7.377], [4.04, 7.893, 7.682], [10.393, 8.571, 7.414], [1.625, 2.403, 2.516], [3.099, 2.057, 5.185]], "Ge": [[5.553, 5.628, 6.009], [1.059, 7.981, 4.202], [1.637, 6.477, 8.81], [7.129, 5.533, 2.143], [3.555, 2.095, 8.104]], "O": [[6.595, 0.486, 9.825], [8.932, 5.58, 8.864], [0.94, 8.65, 5.872], [8.14, 3.923, 6.834], [8.893, 9.77, 1.876], [8.129, 1.907, 1.164], [9.46, 1.207, 9.087], [7.381, 3.038, 9.077], [0.727, 10.137, 7.841], [0.303, 9.091, 3.096], [10.359, 1.792, 2.458], [2.532, 2.71, 1.026], [6.976, 5.61, 4.885], [4.35, 6.954, 6.158], [3.601, 9.294, 6.039], [4.437, 4.654, 5.044], [6.847, 6.865, 6.905], [7.737, 7.85, 9.585], [10.372, 7.741, 8.985], [4.969, 6.796, 8.811], [5.403, 9.059, 7.911], [5.278, 2.051, 1.136], [2.883, 5.271, 8.112], [3.913, 0.193, 10.396], [2.399, 7.96, 8.277], [2.655, 3.01, 3.803], [1.583, 1.139, 5.513], [9.683, 3.365, 4.641], [6.679, 2.779, 5.42], [8.36, 8.452, 4.453], [7.445, 7.305, 2.321], [4.669, 7.459, 1.369], [9.309, 0.759, 5.768], [8.759, 8.534, 6.84], [4.607, 1.19, 4.984], [5.369, 1.75, 7.548], [6.061, 9.978, 1.623], [1.639, 5.068, 5.093], [4.339, 4.997, 0.312], [7.13, 1.032, 3.603], [1.524, 5.804, 10.39], [0.664, 5.839, 7.465], [2.991, 3.045, 6.696], [4.131, 3.226, 9.272], [10.35, 6.76, 3.537], [9.578, 6.729, 0.84], [0.43, 4.334, 2.541], [5.566, 4.562, 7.493], [2.988, 5.467, 2.457], [5.483, 5.289, 2.604], [6.618, 0.062, 5.916], [2.689, 7.645, 3.923], [2.011, 0.618, 2.234], [8.147, 4.319, 2.973], [0.789, 0.002, 0.184], [5.464, 8.455, 3.954], [7.09, 5.216, 0.45], [0.344, 3.416, 6.993], [1.848, 1.669, 9.191], [9.37, 5.757, 5.623], [9.586, 3.969, 0.462], [3.327, 0.468, 7.55]], "Si": [[9.094, 7.041, 9.737], [4.297, 5.94, 1.664], [5.387, 0.567, 0.453], [0.518, 0.694, 9.142], [6.234, 1.318, 4.869]]}}, "structure_relaxed_by_dft": {"cubic_cell_side_angstrom": 10.413, "positions_angstrom": {"Al": [[9.056, 8.131, 2.767], [3.054, 4.75, 4.031], [5.839, 8.306, 2.301], [8.16, 4.339, 9.883], [1.826, 4.491, 6.814], [2.024, 10.085, 6.481], [6.447, 7.7, 8.403], [2.411, 0.9, 0.515], [10.351, 2.094, 5.769], [7.576, 0.466, 2.049], [7.921, 1.542, 9.809], [4.105, 3.244, 0.601], [0.279, 5.284, 1.046], [0.261, 0.044, 1.987], [5.011, 0.036, 6.877], [8.073, 7.041, 5.63], [9.233, 3.103, 2.024], [4.46, 5.067, 8.872], [4.071, 8.103, 4.81], [0.045, 5.003, 4.235], [7.972, 4.04, 4.994], [8.292, 9.795, 5.657], [9.57, 4.843, 7.221], [6.606, 3.091, 7.362], [4.023, 7.888, 7.649], [10.392, 8.524, 7.4], [1.597, 2.417, 2.512], [3.091, 2.051, 5.17]], "Ge": [[5.546, 5.617, 5.995], [1.064, 7.939, 4.181], [1.624, 6.475, 8.803], [7.105, 5.522, 2.152], [3.535, 2.092, 8.091]], "O": [[6.575, 0.47, 9.788], [8.911, 5.575, 8.851], [0.944, 8.618, 5.85], [8.117, 3.925, 6.829], [8.878, 9.736, 1.851], [8.099, 1.901, 1.146], [9.441, 1.208, 9.059], [7.362, 3.029, 9.058], [0.735, 10.1, 7.818], [0.308, 9.054, 3.079], [10.315, 1.772, 2.455], [2.51, 2.705, 1.019], [6.969, 5.605, 4.856], [4.328, 6.936, 6.14], [3.592, 9.264, 6.02], [4.434, 4.635, 5.027], [6.83, 6.846, 6.891], [7.713, 7.846, 9.573], [10.353, 7.735, 8.993], [4.949, 6.786, 8.786], [5.389, 9.042, 7.886], [5.254, 2.05, 1.13], [2.862, 5.259, 8.101], [3.896, 0.182, 10.362], [2.386, 7.955, 8.249], [2.649, 3.003, 3.791], [1.57, 1.137, 5.496], [9.665, 3.347, 4.64], [6.672, 2.778, 5.405], [8.354, 8.432, 4.439], [7.42, 7.296, 2.31], [4.639, 7.462, 1.368], [9.276, 0.764, 5.795], [8.753, 8.493, 6.828], [4.6, 1.184, 4.966], [5.358, 1.748, 7.53], [6.048, 9.962, 1.62], [1.641, 5.059, 5.081], [4.324, 4.998, 0.308], [7.133, 1.03, 3.589], [1.527, 5.801, 10.385], [0.651, 5.859, 7.435], [2.978, 3.045, 6.674], [4.122, 3.226, 9.252], [10.327, 6.718, 3.513], [9.555, 6.709, 0.865], [0.446, 4.285, 2.542], [5.547, 4.55, 7.482], [2.962, 5.448, 2.446], [5.452, 5.281, 2.601], [6.609, 0.058, 5.901], [2.699, 7.623, 3.887], [2.005, 0.621, 2.246], [8.138, 4.304, 2.968], [0.793, 0.001, 0.182], [5.469, 8.436, 3.95], [7.073, 5.2, 0.455], [0.345, 3.417, 6.988], [1.851, 1.675, 9.159], [9.341, 5.725, 5.597], [9.57, 3.964, 0.463], [3.315, 0.471, 7.509]], "Si": [[9.069, 7.032, 9.736], [4.269, 5.939, 1.657], [5.369, 0.565, 0.445], [0.525, 0.689, 9.111], [6.23, 1.314, 4.852]]}}, "run_times": ["melt and quench on the learned potential PET-MAD-S 1.6 (with VASP's single points, to correct its pressure), 6 runs (97 to 100 atoms): 5,281 to 7,344 s each on 4 vCPUs (AMD EPYC).", "r²SCAN+rVV10 relaxation in VASP, 6 runs (97 to 100 atoms): 295 to 597 s each on 16 vCPUs (AMD EPYC, Intel Xeon).", "r²SCAN response to a field in VASP, 4 runs (97 to 100 atoms): 605 to 1,453 s each on 16 vCPUs (AMD EPYC, Intel Xeon).", "r²SCAN+rVV10 force constants in VASP, 4 runs (97 to 100 atoms): 597 to 959 s each on 16 vCPUs (AMD EPYC, Intel Xeon).", "r²SCAN+rVV10 elastic constants in VASP, 5 runs (97 to 100 atoms): 965 to 1,771 s each on 16 vCPUs (AMD EPYC, Intel Xeon).", "HSE06 levels in VASP, 4 runs (97 to 100 atoms): 75 to 179 s each on 16 vCPUs (AMD EPYC, Intel Xeon).", "r²SCAN optical spectrum in VASP, 4 runs (97 to 100 atoms): 336 to 679 s each on 16 vCPUs (AMD EPYC, Intel Xeon).", "r²SCAN+rVV10 elastic constants in VASP, with no result: 1,125 s on 16 vCPUs (Intel Xeon)."]}